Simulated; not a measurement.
{"formula": "Sr6BiFe(BO3)6", "space_group": "R-3", "property": "magnetocrystalline anisotropy and orbital moments", "method": {"name": "r²SCAN with spin–orbit coupling, in the projected form, by second variation", "program": "dft", "known_error": "On insulators with first-row d³ or high-spin d⁵ ions in our tests, it missed the measured anisotropy by up to 0.35 meV per magnetic atom. On eight of those in the DFT code, second variation missed by up to 0.13 meV, which was half of that crystal's measured value, and gave the wrong sign for one with a tiny anisotropy. r²SCAN has no unique form for spins that can tilt. On 60 random magnets with small cells, in the DFT code but with older PAW data and coarser k-meshes, the spin–orbit part in its multicollinear form, which we trust less, differed from the projected form's by a median of 21%, and had the other sign for 6. In the projected form, second variation came within 10% of self-consistent runs for 56 of the 58 of those that had both."}, "notes": ["These values belong to the calculated collinear order, which may well not be the real one, and another order would have others.", "With so heavy an element, second variation can be a third off a self-consistent result.", "The anisotropy is for 0 K, and includes the dipolar energy. We haven't tested the orbital moments against measurements.", "An element's sites are numbered as they come in the structure.", "The remaining notes are on the crystal's structure and ground state.", "In our tests on oxides, the gap in r²SCAN with a U missed measured ones by 0.5 eV on average, and was about as often too wide as too narrow.", "r²SCAN+U can choose the wrong magnetic order, or give one to a crystal that really has none."], "caution": "Some of these results are doubtful; see the notes after them.", "structure": {"cell": {"a": 12.272, "c": 9.236}, "sites": [["Sr", "18f", 0.0429, 0.4706, 0.3055], ["Bi", "3a", 0, 0, 0], ["Fe", "3b", 0, 0, 0.5], ["B", "18f", 0.0572, 0.1951, 0.2435], ["O", "18f", 0.004, 0.2613, 0.1916], ["O", "18f", 0.035, 0.8678, 0.1559], ["O", "18f", 0.0433, 0.1588, 0.3876]], "relaxed_in": "r²SCAN+U (U = 2.5 eV on Fe)", "starting_structure": "a calculated one from the Materials Cloud three-dimensional crystals database, as copied in the data set Massive Atomic Diversity"}, "values": {"anisotropy_constant_MJ_per_m3": 0.026, "anisotropy_energy_meV_per_magnetic_atom": 0.064, "easy_axis": "c", "direction_is_clear_of_the_known_error": false, "spin_magnetisation_T": 0.15, "orbital_moments_μB": {"spins along c": {"Fe": 0.015}, "spins along a": {"Fe": 0.015}}}, "ground_state": {"method": "r²SCAN+U", "program": "dft", "energy_above_hull_meV_per_atom": 0, "magnetic_order": "ferromagnetic", "kind_of_order_is_decided_in_this_method": false}, "notes_on_the_results": {"notes": ["Spin–orbit coupling is added to the collinear state by second variation. In r²SCAN the spin moments within atomic spheres are Fe 3.98, O3 0.08 μB. This calculation leaves out the U, so its moments and gap differ from the ground state's. Without spin–orbit coupling, and on a rough k-mesh, the gap is about 2.0 eV.", "The easy axis comes out as c. Spins at right angles to it, along a, cost 0.064 meV per magnetic atom more, so K = 0.0255 MJ/m³, to within about 0.0001 from the k-points and their smearing. In our tests on insulators semilocal functionals have missed by as much as this K, so which direction is easiest is in some doubt.", "In meV per magnetic atom, the energy along a less that along c is made of +0.074 from spin–orbit coupling in second variation and −0.010 from the dipolar fields between the atoms (without a sample's shape). Half the change in each element's spin–orbit energy is Sr −0.003, Bi +0.018, Fe +0.025, B +0.001, O +0.034. That splits what two elements cause together equally between them, and would add up to the first part if second order were exact.", "Orbital moments are means over a site's atoms, projected on orthogonalised (Löwdin) atomic orbitals, in second variation, and positive where parallel to the atom's spin.", "The anisotropy field 2|K|/M would be 0.44 T and the hardness 1.23, but no field, magnetic hardness or energy product is given as a value where μ₀M is under 0.2 T.", "The dipolar part is summed over the spin density of the run without spin–orbit coupling. It leaves out each atom's field on itself, taking an atom to be all the points that lie nearest to it. With touching spheres as the atoms, it would be −0.005 meV per magnetic atom, in place of −0.010.", "In its projected form, r²SCAN sees the spin density only along the direction that is being tested, so a tilt of the spins away from that direction has no exchange field.", "The finest k-mesh has 216 points, with a smearing of 0.05 eV. The directions are compared by their free energies at that smearing. The PAW data and the cutoff, of 594 eV, are the defaults of the DFT code.", "The remaining notes are on the crystal's structure and ground state.", "The magnetic order is undecided, since the lowest states are too close to rank with confidence. The spins lie 7.7 Å or more apart and hardly couple, so they would be paramagnetic at all but the lowest temperatures."]}, "run_times": {"this_property": ["r²SCAN single point (32 atoms, 3×3×3 k-mesh, spin-polarised): 17 s on 4 vCPUs (Intel Xeon).", "NumPy and SciPy, dipolar sum over the spin density: 28 s on 4 vCPUs (Intel Xeon).", "r²SCAN single point with force-theorem magnetic anisotropy, continued from the converged state (32 atoms, 3×3×3 k-mesh, 6×6×6 k-mesh for the non-self-consistent bands, spin-polarised): 4.7 min on 4 vCPUs (Intel Xeon).", "Together these used 22 vCPU-minutes."]}}